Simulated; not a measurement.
{"formula": "K2Sn2O3", "space_group": "I2_13", "property": "Pockels effect", "method": {"name": "r²SCAN perturbation theory for χ⁽²⁾, the Raman tensors, the Born charges and the vibrations at Γ, in a clamped cell at 0 K and at low optical frequency", "program": "The DFT code, with our own scripts for combining those by Veithen, Gonze and Ghosez's formula", "known_error": "In our tests on ten bulk crystals with gaps over 1.5 eV in r²SCAN, a main entry was typically 16% from the measured one and 0.6 to 1.3 times it, but three or four times off against films of AlN and GaN, and other entries were rougher."}, "notes": ["r is in Voigt's notation, with x, y and z along a, b and c. Symmetry gives the entries that aren't listed, and all change sign in the inverted crystal.", "Each largest value is over all polarisations of the light and directions of the field. The field's sense, which isn't given, is the one that makes r positive, and its parts' signs follow that.", "A field E changes the refractive index n by −n³rE/2.", "A direction in square brackets is a lattice vector's.", "The values leave out spin–orbit coupling.", "The remaining notes are on the crystal's structure and ground state.", "The gap in r²SCAN is typically 20 to 30% too narrow, by our tests."], "structure": {"cell": {"a": 8.362}, "sites": [["K", "8a", 0.0093, 0.0093, 0.0093], ["Sn", "8a", 0.2449, 0.2449, 0.2449], ["O", "12b", 0.2668, 0, 0.25]], "relaxed_in": "r²SCAN", "starting_structure": "a calculated one from the Materials Project"}, "values": {"largest_r_pm_per_V": 0.53, "largest_n3r_pm_per_V": 5.24, "largest_n3r_over_the_permittivity_along_the_field_pm_per_V": 0.59, "of_the_largest_r": {"light_polarised": "along [111]", "field": "along [111]", "electrons_part_pm_per_V": 0.33, "ions_part_pm_per_V": 0.2, "clamped_permittivity_along_the_field": 8.85, "vibrations_that_give_most": [{"frequency_cm-1": 531, "part_pm_per_V": 0.25, "kinetic_energy": "93% on O"}, {"frequency_cm-1": 208, "part_pm_per_V": -0.15, "kinetic_energy": "74% on Sn, 15% on K and 10% on O"}, {"frequency_cm-1": 290, "part_pm_per_V": 0.14, "kinetic_energy": "91% on O"}]}, "r_pm_per_V": {"r41": 0.46}, "electrons_parts_pm_per_V": {"r41": 0.29}, "ions_parts_pm_per_V": {"r41": 0.17}, "refractive_index": 2.141}, "ground_state": {"method": "r²SCAN", "program": "dft", "energy_above_hull_meV_per_atom": 0, "magnetic_order": "none"}, "notes_on_the_results": {"notes": ["The electrons' response keeps r²SCAN's own gap, which is about 1.5 eV on its k-mesh, though a mesh can miss the band edges. The cell is clamped, as above its acoustic resonances, so the part that a piezoelectric strain adds is left out.", "The product n³r is largest for about the same light and field as r.", "The ratio of n³r to the clamped permittivity along the field is largest for about the same light and field as r."]}, "run_times": {"this_property": ["r²SCAN DFPT Raman tensors and χ⁽²⁾ with their ground state (14 atoms, 4×4×4 k-mesh, 7×7×7 k-mesh for the density and further k-points of its own for the field's response): 2.8 min on 16 vCPUs (Intel Xeon).", "r²SCAN DFPT Γ-point phonons, permittivity and Born charges with their ground state (14 atoms, 4×4×4 k-mesh, further k-points of its own for the field's response): 67 s on 16 vCPUs (Intel Xeon).", "Together these used 62 vCPU-minutes."]}}